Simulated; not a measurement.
{"formula": "CaY3Co", "space_group": "Pm-3m", "property": "plasma frequency and Fermi velocity", "method": {"name": "r²SCAN", "program": "The DFT code and BoltzTraP2 26.3.1", "known_error": "In our tests on 28 metals, its plasma frequencies missed the measured ones by 13% in the median and were mostly too high, most of all in the magnets Fe and FeSn, at 1.7 and 2.6 times the measured."}, "notes": ["BoltzTraP2 interpolated the bands from 450 irreducible k-points. The sums over the Fermi surface are at 300 K, without spin–orbit coupling, averaged over magnetic domains. The plasma frequency is Drude's, unscreened. All electrons are taken to have one mean free path λ, which isn't calculated. Correlations that make electrons heavier are left out.", "These are the figures of the magnetic order that is given, and can change much with that order.", "The remaining notes are on the crystal's structure and ground state.", "r²SCAN puts the magnetic metals Cr, Fe and Co too low in energy beside many of their compounds, so one that has been made can seem unstable, most of all where that element is among its competing phases.", "r²SCAN can give a metal moments that are too large, or that the real one lacks, and can choose the wrong order."], "values": {"plasma_frequency_eV": 2.32, "rms_fermi_velocity_1e5_m_per_s": 2.2, "resistivity_times_mean_free_path_1e-16_ohm_m2": 22.4}, "structure": {"cell": {"a": 5.358}, "sites": [["Ca", "1a", 0, 0, 0], ["Y", "3c", 0, 0.5, 0.5], ["Co", "1b", 0.5, 0.5, 0.5]], "relaxed_in": "r²SCAN", "starting_structure": "a calculated one from the Alexandria database"}, "ground_state": {"method": "r²SCAN", "program": "dft", "energy_above_hull_meV_per_atom": 77, "magnetic_order": "antiferromagnetic"}, "notes_on_the_results": {"notes": ["On their own k-mesh, these sums have 1.31 states per eV and atom at the Fermi level."]}, "run_times": {"this_property": ["r²SCAN single point with band energies, 7 runs (10 atoms, 432 k-points, spin-polarised): from 24 s (bands at 75 k-points) to 56 s (bands at 320 k-points) on 16 vCPUs, summing to 4.5 min.", "BoltzTraP2, band interpolation and Boltzmann transport, 4 runs (10 atoms): from 3 s (18 bands, 32 irreducible k-points) to 6 s (20 bands, 450 irreducible k-points) on 4 vCPUs (AMD EPYC), summing to 16 s.", "Together these used 73 vCPU-minutes."]}}